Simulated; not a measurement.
{"film": "amorphous In–Ga oxide (In:Ga = 1:2)", "defect": "one N in place of an O", "series": "N atoms in place of O in amorphous In–Ga oxide (In:Ga = 1:2), from site to site", "method": "Plane-wave PAW DFT in our DFT code, at the one k-point (¼, ¼, ¼) and at the film's own fixed lattice. r²SCAN found the structures, with the middle of a smooth cutoff at 330 eV in the searches and then at 540 eV. HSE06, DD-PBE0 and HISS are single points at those structures, at 510 eV. DD-PBE0 has 1/ε∞ = 0.284 of exact exchange, by the film's calculated ε∞, and HISS is a double range-separated hybrid. An even number of electrons was relaxed without spin, and then tested for a lower magnetic state in r²SCAN, but not in the hybrids. \"HSE06, relaxed\" is no single point, but has each structure converged again in HSE06. At each charge DFT relaxed starting structures about the site. Where a first round of those gave a form of the wanted sort, with an even number of electrons, a learned potential proposed more. The lowest form of that sort was taken, which needn't be the lowest in the cell. Where hops were searched, it then settled, step by step, into any lower minimum that it reaches with its charge kept, either over less than 0.2 eV or, if that minimum is no hop away, by a way no higher than its lowest hop. The film wasn't annealed about it. At −1 it's the ion N³⁻ at the chosen O's site, or within 2.5 Å of it. At 0 that N has one hole, and at +1 it's bonded to a neighbouring O, wherever the two then lie. A lone N with two holes, or one that is bonded to several O, wasn't searched. A single hole counts as trapped if two atoms have at least 0.45 of its spin in r²SCAN, by Hirshfeld's moments. r²SCAN tends to spread a hole, and to distort the film too little about it. It may find none where a hybrid would, and the hybrids' single points may bind one too weakly. That, or a missed form, would make the correlation energy U too low. A formation energy has the Fermi level at the same method's conduction edge, counts N from ½N₂ and O from ½O₂ at rest, and has Kumagai and Oba's correction for a charge's images. A level (q/q′) is the Fermi level at which those charges' lowest forms tie. Unless they say otherwise, levels are counted from the same method's conduction edge in the perfect cell, with its atoms at rest, so a positive one is in the band. The valence edge is that cell's highest filled level, and a level under it means that the holes would rather be in the band. Two charges' forms may lie at different places, and what is calculated from both then includes the energy of that move. The edges are from a 2×2×2 mesh through Γ. Electrons that spread over more than a quarter of the atoms are the band's, and give no value. Atoms' charges and spins, lengths and harmonic wavenumbers are r²SCAN's, the last with all but the defect's own atoms held. A free energy adds the ideal gases, those atoms' modes and an O₂'s spin states, less the chosen O's three modes for each O of the film that those atoms include or replace, and no other change in the film's vibrations or edges. To see whether the glass itself had relaxed, each of r²SCAN's forms was undone and relaxed, which can miss a gain. A form one hop away wasn't, and may include one. It's the end of a hop that was recorded, and others may end lower. In, Ga and Zn count as bonded to O, F or N within 2.65, 2.35 and 2.5 Å, and to Cl within 0.35 more. Two anions are bonded within 2.1 Å, or 2.3 with Cl. A metal's count of O leaves out an added O₂. Its bond to O is broken or made if it passes that length by 0.15 Å on both sides. Coordinates are in Å from the middle of the defect's anions, or from the O that has most of a lone hole, as are a form's distances to the chosen site and to other forms. The film's change leaves out any atom that is added or taken out, with its bonds.", "film's_making": "The film is modelled by 8 cubic, periodic and stoichiometric cells of 180 atoms, with no surface and no hydrogen of their own. A learned potential cooled each from a melt, at 10 K/ps from 1,900 to 700 K, at no pressure. r²SCAN relaxed the cells to zero pressure, though a cube keeps a shear stress of about 1 GPa, and aged them: it put a vacancy (neutral, and +2) or a proton at each O, or a hydride beside each metal atom, relaxed, undid that and relaxed again, and kept any form that was over 0.04 eV lower with no O–O or metal–metal bond. A wider search can still find lower ones. A sputtered or ALD film isn't made so, and its structure may differ.", "known_errors": "At 30 sites of ten such defects in three compositions, r²SCAN's search was repeated with up to twice the starts and other random shakes. Of their 55 forms, 51 kept their energy within 0.05 eV. The other four differed by 0.3 to 0.5 eV (20 to 35% of r²SCAN's mean gap), two each way, so a search can miss a lower form. In cells four times as large, relaxed again in r²SCAN at the lower cutoff and with no new search, 55 formation energies moved by 0.13 eV, and 39 levels by 0.12 (root mean squares; both about 9% of that gap). Those of charged added O, of two holes and of two trapped electrons moved by up to 0.5. At the same structures, 16 r²SCAN levels differed in VASP by 0.04 eV, and 47 formation energies by 0.08 (root mean squares; 3 and 6% of that gap). From each method's conduction edge, 27 two-electron levels of added O, and of N, F or Cl in an O's place, lay on average 0.60 eV higher in r²SCAN than in the RPA with G₀W₀'s edge, and 0.42 higher in HSE06 (20 and 14% of G₀W₀'s gap). DD-PBE0's and HISS's differed from the RPA's by 2 and 4% of it (root mean squares).", "lab_check": "No energy or level of this defect in an amorphous film was compared with a measurement, so those and their trends with composition are unchecked. In crystals, the enthalpies of making Zn₃N₂, GaN and InN from their metals' oxides and N₂, with O₂ given off, were compared with measured ones, at 298 K and with r²SCAN's harmonic modes. HSE06's were 8% too low (0.39 eV for each N; a root mean square), which misses our bar of 0.2 eV, DD-PBE0's 8%, r²SCAN's 6% and HISS's 3%. HSE06's changes between metals were off by 22% of the measured changes, within our bar of 50%. In crystalline ZnO, the (0/−1) level's depth under the conduction edge was compared with a measured optical threshold. HSE06's was 45% too shallow (0.95 eV), which misses our bar of 0.3 eV, r²SCAN's 72%, DD-PBE0's 30% and HISS's 27%, though a threshold can overstate a level's depth. There HSE06 puts most of the neutral form's hole on N, as is observed. The level's change between oxides is unchecked. HSE06's gap of amorphous InGaZnO₄ is 21% under measured ones, and DD-PBE0's and HISS's are 8 to 9% over.", "cell": {"atoms": "In24 Ga48 O108", "side_Å": 13.11, "film's_density_g/cm³": 5.82}, "site": "cell 7, site 105 (Ga3), an O that was chosen at random, apart from its cell's others", "that_O_in_the_perfect_film": {"its_metals_(and_how_many_O_each_has)": "Ga at 1.86 Å (5 O), Ga at 1.87 Å (4 O), Ga at 2.06 Å (5 O)", "Bader_charge_e": -1.33, "electron's_potential_energy_over_the_mean_at_O_eV": 0.11, "atoms_within_3.5_Å_of_it_xyz": "O 0.00 0.00 0.00; Ga 1.41 1.08 -0.57; Ga -0.68 -1.73 -0.17; Ga -1.79 0.84 0.57; O -2.18 -1.06 0.70; O -1.32 2.38 -0.45; O 1.43 0.03 -2.39; O -1.15 1.17 2.30; O 1.25 2.36 1.06; O 2.89 -0.12 -0.06; Ga 0.02 -0.12 2.94; Ga 2.21 -1.80 0.87; O 0.52 -2.83 0.78; O -0.45 -2.36 -1.94; O 1.69 -0.86 2.47; Ga -0.01 -0.89 -3.12; O -1.43 0.16 -3.00; Ga -0.10 3.44 0.41"}, "cell's_gap_eV": {"r²SCAN": 1.77, "HSE06": 2.87, "DD-PBE0": 3.91, "HISS": 3.87, "HSE06, relaxed": 2.91}, "calculated_static_permittivity_in_the_correction": 12.8, "charges": [{"charge": "+1", "starting_structures": "33", "it_is": "N bonded to an O", "bonds": ["O–N at 1.522 Å"], "its_anions": [{"atom": "O", "its_metals_(and_how_many_O_each_has)": "Ga at 1.85 Å (4 O), Ga at 2.22 Å (5 O)", "Bader_charge_e": -0.9}, {"atom": "N", "its_metals_(and_how_many_O_each_has)": "Ga at 1.95 Å (4 O), Ga at 1.98 Å (3 O), Ga at 2.08 Å (5 O)", "Bader_charge_e": -0.97}], "from_the_chosen_site_Å": 0.93, "film's_change": {"furthest_move": "O by 1.16 Å", "move_over_0.5_Å": "3 O, 1 Ga and 1 In", "bonds_broken": "2 In–O and 2 Ga–O", "bonds_made": "1 In–O and 1 Ga–O"}, "atoms_within_3.5_Å_xyz": "O -0.27 0.29 0.65; N 0.27 -0.29 -0.65; Ga -1.68 0.29 -1.07; Ga 0.54 -0.40 2.16; Ga -0.35 -2.17 -0.73; Ga 1.81 0.73 -1.29; O -2.02 -1.48 -0.32; O 1.69 1.99 0.23; O -1.09 2.08 -1.34; Ga 0.15 2.87 -0.24; O 2.18 -1.17 1.67; O 0.95 -3.21 0.11; O -0.27 -1.98 2.71; Ga 2.63 -2.17 0.10; O -1.46 -0.17 -3.12; O 3.30 -0.50 -0.87; O 1.64 -0.35 -3.07", "its_own_atoms'_wavenumbers_cm⁻¹": [814, 708, 522, 423, 339, 301], "highest_filled_Kohn–Sham_level,_where_it's_over_the_valence_edge_and_lies_at_the_defect,_from_the_conduction_edge_eV": {"HSE06": -2.64, "DD-PBE0": -3.66, "HISS": -3.55, "HSE06, relaxed": -2.59}, "formation_energy_eV": {"r²SCAN": 5.76, "HSE06": 5.86, "DD-PBE0": 6.35, "HISS": 6.53, "HSE06, relaxed": 5.89}, "of_which_the_images'_correction_in_r²SCAN_eV": 0.1, "to_add_for_a_free_energy_eV": {"against": "1 bar of N₂ and 0.2 bar of O₂", "100 °C": -0.05}}, {"charge": "0", "starting_structures": "8, of which 1 shared their charge with a band, or had no bond to hold it", "its_anions": [{"atom": "N", "its_metals_(and_how_many_O_each_has)": "Ga at 1.91 Å (4 O), Ga at 1.93 Å (3 O), Ga at 2.02 Å (4 O)", "Bader_charge_e": -1.18, "spin": 0.77}], "atoms_with_at_least_0.1_of_the_hole's_spin": [{"atom": "N", "its_metals_(and_how_many_O_each_has)": "Ga at 1.91 Å (4 O), Ga at 1.93 Å (3 O), Ga at 2.02 Å (4 O)", "Bader_charge_e": -1.18, "spin": 0.77, "is_the_defect's_own_atom": true}], "from_the_chosen_site_Å": 0.19, "film's_change": {"furthest_move": "O by 0.12 Å"}, "atoms_within_3.5_Å_xyz": "N 0.00 0.00 0.00; Ga 1.53 1.07 -0.37; Ga -0.63 -1.82 0.00; Ga -1.73 0.80 0.67; O -2.10 -1.14 0.92; O 1.50 -0.04 -2.25; O -1.30 2.43 -0.27; O -1.03 1.10 2.41; O 1.33 2.34 1.23; O 2.98 -0.17 0.11; O -0.40 -2.45 -1.79; Ga 2.26 -1.87 1.03; O 0.57 -2.91 0.95; Ga 0.06 -0.97 -2.96; O -1.36 0.08 -2.83; Ga 0.06 -0.20 3.16; O 1.72 -0.92 2.62; Ga -0.03 3.42 0.58", "formation_energy_eV": {"r²SCAN": 4.61, "HSE06": 4.67, "DD-PBE0": 4.68, "HISS": 4.74, "HSE06, relaxed": 4.67}}, {"charge": "−1", "starting_structures": "25", "it_is": "a nitride ion", "its_anions": [{"atom": "N", "its_metals_(and_how_many_O_each_has)": "Ga at 1.88 Å (4 O), Ga at 1.89 Å (3 O), Ga at 2.06 Å (4 O), Ga at 2.14 Å (4 O)", "Bader_charge_e": -1.62}], "from_the_chosen_site_Å": 0.4, "film's_change": {"furthest_move": "Ga by 0.42 Å"}, "atoms_within_3.5_Å_xyz": "N 0.00 0.00 0.00; Ga 1.30 1.02 -0.89; Ga -0.71 -1.68 -0.50; Ga -1.86 0.86 0.19; Ga 0.03 -0.06 2.14; O -2.33 -1.08 0.23; O -1.42 1.24 1.98; O 1.13 2.45 0.87; O 1.75 -0.90 2.06; Ga 2.19 -1.81 0.48; O -1.39 2.43 -0.82; O 2.90 -0.11 -0.46; O 0.49 -2.93 0.35; O 1.36 0.02 -2.73; O -0.52 -2.34 -2.30; O -0.80 -1.64 2.81; Ga -0.16 3.48 0.04", "its_own_atoms'_wavenumbers_cm⁻¹": [778, 547, 418], "highest_filled_Kohn–Sham_level,_where_it's_over_the_valence_edge_and_lies_at_the_defect,_from_the_conduction_edge_eV": {"r²SCAN": -1.37, "HSE06": -2.29, "DD-PBE0": -3.29, "HISS": -3.12, "HSE06, relaxed": -2.35}, "formation_energy_eV": {"r²SCAN": 3.91, "HSE06": 3.68, "DD-PBE0": 3.29, "HISS": 3.56, "HSE06, relaxed": 3.64}, "of_which_the_images'_correction_in_r²SCAN_eV": 0.11, "to_add_for_a_free_energy_eV": {"against": "1 bar of N₂ and 0.2 bar of O₂", "100 °C": -0.04}}], "between_the_charges'_forms_in_r²SCAN_Å": {"+1 and 0": 1.0, "+1 and −1": 0.7, "0 and −1": 0.6}, "levels_from_the_conduction_edge_eV": {"(+1/−1)": {"r²SCAN": -0.92, "HSE06": -1.09, "DD-PBE0": -1.53, "HISS": -1.48, "HSE06, relaxed": -1.13}, "(+1/0)": {"r²SCAN": -1.15, "HSE06": -1.19, "DD-PBE0": -1.67, "HISS": -1.78, "HSE06, relaxed": -1.22}, "(0/−1)": {"r²SCAN": -0.7, "HSE06": -0.99, "DD-PBE0": -1.39, "HISS": -1.18, "HSE06, relaxed": -1.04}}, "those_levels_over_the_valence_edge_eV": {"(+1/−1)": {"r²SCAN": 0.85, "HSE06": 1.78, "DD-PBE0": 2.38, "HISS": 2.39, "HSE06, relaxed": 1.78}, "(+1/0)": {"r²SCAN": 0.62, "HSE06": 1.68, "DD-PBE0": 2.24, "HISS": 2.09, "HSE06, relaxed": 1.69}, "(0/−1)": {"r²SCAN": 1.07, "HSE06": 1.87, "DD-PBE0": 2.52, "HISS": 2.69, "HSE06, relaxed": 1.87}}, "correlation_energy_U,_the_second_electron's_level_less_the_first's_eV": {"r²SCAN": 0.45, "HSE06": 0.19, "DD-PBE0": 0.28, "HISS": 0.6, "HSE06, relaxed": 0.18}, "stablest_of_these_charges_at_the_conduction_edge,_before_any_hop": {"r²SCAN": "−1", "HSE06": "−1", "DD-PBE0": "−1", "HISS": "−1", "HSE06, relaxed": "−1"}, "those_methods_agree_on_it": true, "formation_energy_of_this_site's_bare_vacancy,_before_any_settling_elsewhere,_by_charge_eV": {"+2": {"r²SCAN": 3.38, "HSE06": 3.52, "DD-PBE0": 4.42, "HISS": 4.55, "HSE06, relaxed": 3.56}, "0": {"r²SCAN": 4.05, "HSE06": 3.83, "DD-PBE0": 3.9, "HISS": 4.24, "HSE06, relaxed": 3.82}}, "energy_of_filling_it_from_½N₂,_with_electrons_at_the_conduction_edge_eV": {"from charge 0 to −1": {"r²SCAN": -0.14, "HSE06": -0.15, "DD-PBE0": -0.6, "HISS": -0.68, "HSE06, relaxed": -0.19}, "from charge +2 to −1": {"r²SCAN": 0.53, "HSE06": 0.17, "DD-PBE0": -1.13, "HISS": -0.99, "HSE06, relaxed": 0.07}}, "note_on_the_runs": "A run of rough relaxations has up to four, with the time of all and the steps of the longest.", "run_times": ["rough r²SCAN relaxations of a search, in our DFT code, 33 runs (180 atoms): 119 to 2,324 s each on 4 vCPUs (AMD EPYC, Intel Xeon).", "relaxations with a learned potential, and not DFT, 2 runs (180 atoms): 8 s each on one shared H100.", "r²SCAN relaxation and single point, in our DFT code, 3 runs (180 atoms): 220 to 498 s each on 8 vCPUs (AMD EPYC, Intel Xeon).", "single points in HSE06, DD-PBE0, HISS, with the search for lower states, in our DFT code, 3 runs (180 atoms): 43 to 100 s each on one H100.", "HSE06 relaxation and single point, in our DFT code, 3 runs (180 atoms): 24 to 53 s each on one H100.", "r²SCAN force constants by finite differences, in our DFT code, 3 runs (180 atoms): 189 to 553 s each on 8 vCPUs (AMD EPYC, Intel Xeon).", "the molecule N₂ in each method, with its modes, in our DFT code (2 atoms): 132 s on 8 vCPUs (AMD EPYC).", "the molecule O₂ in each method, in our DFT code (2 atoms): 44 s on one H200.", "rough r²SCAN relaxations of a search, in our DFT code (180 atoms): 8 s on one H200.", "r²SCAN relaxation and single point, in our DFT code (180 atoms): 14 s on one H200.", "single points in HSE06, DD-PBE0, HISS, with the search for lower states, in our DFT code (180 atoms): 48 s on one H200.", "HSE06 relaxation and single point, in our DFT code (180 atoms): 20 s on one H200.", "single points in r²SCAN, HSE06, DD-PBE0, HISS, with the search for lower states, in our DFT code (180 atoms): 136 s on one H200.", "single points in HSE06, with the search for lower states, in our DFT code (180 atoms): 41 s on one H200."]}